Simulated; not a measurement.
{"formula": "V5CoIr4", "space_group": "P4/mmm", "property": "magnetocrystalline anisotropy and orbital moments", "method": {"name": "r²SCAN with spin–orbit coupling, in the projected form, by second variation, summed by tetrahedra", "program": "dft", "known_error": "On 20 ferromagnetic metals in our tests, given their measured structures and orders, it had the measured easy direction for 16 and the anisotropy constant within a factor of two for 10, but another order can reverse its sign. r²SCAN has no unique form for spins that can tilt. On 60 random magnets with small cells, in the DFT code but with smearing, older PAW data and coarser k-meshes, the spin–orbit part in its multicollinear form, which we trust less, differed from the projected form's by a median of 21%, and had the other sign for 6. In the projected form, second variation came within 10% of self-consistent runs for 56 of the 58 of those that had both."}, "notes": ["With so heavy an element, second variation can be a third off a self-consistent result.", "The anisotropy is for 0 K, and includes the dipolar energy. We haven't tested the orbital moments against measurements.", "The remaining notes are on the crystal's structure and ground state.", "r²SCAN puts the magnetic metals Cr, Fe and Co too low in energy beside many of their compounds, so one that has been made can seem unstable, most of all where that element is among its competing phases.", "r²SCAN can give a metal moments that are too large, or that the real one lacks, and can choose the wrong order."], "caution": "The crystal's structure or ground state is in some doubt; see the notes after the results.", "values": {"anisotropy_constant_MJ_per_m3": 1.58, "anisotropy_energy_meV_per_magnetic_atom": 0.33, "easy_axis": "c", "direction_is_clear_of_the_k_point_error": true, "spin_magnetisation_T": 0.19, "orbital_moments_μB": {"spins along c": {"V1": 0.056, "V2": 0.0, "V3": 0.017, "Co": 0.05, "Ir1": -0.004, "Ir2": 0.006}, "spins along a": {"V1": 0.02, "V2": 0.005, "V3": -0.001, "Co": 0.048, "Ir1": 0.01, "Ir2": 0.015}}}, "structure": {"cell": {"a": 2.768, "c": 17.467}, "sites": [["V", "1a", 0, 0, 0], ["V", "2g", 0, 0, 0.2066], ["V", "2g", 0, 0, 0.4107], ["Co", "1d", 0.5, 0.5, 0.5], ["Ir", "2h", 0.5, 0.5, 0.1017], ["Ir", "2h", 0.5, 0.5, 0.3123]], "relaxed_in": "r²SCAN", "starting_structure": "a calculated one from the Alexandria database"}, "ground_state": {"method": "r²SCAN", "program": "dft", "energy_above_hull_meV_per_atom": 79, "magnetic_order": "ferrimagnetic", "kind_of_order_is_decided_in_this_method": false}, "notes_on_the_results": {"notes": ["In the calculated order, spins are parallel out to 6.93 Å, and opposed in all of the V1–V3 pairs at 7.17 Å and in none of the Co–V3 pairs at 7.23 Å. An element's sites are numbered as they come in the structure. The real crystal's pattern can be another.", "Spin–orbit coupling is added to the collinear state by second variation. In r²SCAN the spin moments within atomic spheres are V1 −0.81, V2 0.11, V3 0.61, Co 1.55, Ir2 −0.04 μB. The magnetic atoms are taken to be those of V1, V3 and Co.", "The easy axis is c. Spins at right angles to it, along a, cost 0.329 meV per magnetic atom more, so K = 1.58 MJ/m³, to within about 0.09 from the k-points and how they are summed.", "In meV per magnetic atom, the energy along a less that along c is made of +0.310 from spin–orbit coupling in second variation with smearing, +0.038 from removing the smearing and −0.019 from the dipolar fields between the atoms (without a sample's shape). Half the change in each element's spin–orbit energy is V −0.016, Co +0.025, Ir +0.286. That splits what two elements cause together equally between them, and would add up to the first part if second order were exact.", "Orbital moments are means over a site's atoms, projected on orthogonalised (Löwdin) atomic orbitals, in second variation, and positive where parallel to the atom's spin.", "The anisotropy field 2|K|/M would be 21.0 T and the hardness 7.47, but no field, magnetic hardness or energy product is given as a value where μ₀M is under 0.2 T.", "The dipolar part is summed over the spin density of the run without spin–orbit coupling. It leaves out each atom's field on itself, taking an atom to be all the points that lie nearest to it. With touching spheres as the atoms, it would be −0.020 meV per magnetic atom, in place of −0.019.", "In its projected form, r²SCAN sees the spin density only along the direction that is being tested, so a tilt of the spins away from that direction has no exchange field.", "The finest k-mesh has 10,800 points. The directions' energies are summed on it by tetrahedra, which have no smearing but converge more slowly with the k-mesh. The density, the spin and orbital moments and the elements' shares have a Gaussian smearing of 0.1 eV. The PAW data and the cutoff, of 627 eV, are the defaults of the DFT code.", "The remaining notes are on the crystal's structure and ground state.", "The magnetic order is undecided, since the lowest states are too close to rank with confidence."]}, "run_times": {"this_property": ["r²SCAN single point (10 atoms, 400 k-points, spin-polarised): 38 s on 4 vCPUs (Intel Xeon).", "NumPy and SciPy, dipolar sum over the spin density: 6 s on 4 vCPUs (Intel Xeon).", "r²SCAN single point with force-theorem magnetic anisotropy, continued from the converged state, 2 runs (10 atoms, 400 k-points, spin-polarised): 5.9 min (3,200-point k-mesh for the non-self-consistent bands) and 14 min (10,800-point k-mesh for the non-self-consistent bands) on 4 vCPUs (Intel Xeon).", "Together these used 83 vCPU-minutes."]}}